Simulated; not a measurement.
{"conductor": "RhAl (CsCl type)", "space_group": "Pm-3m (221)", "shape": "a free-standing wire along [110]", "atoms_in_the_bare_cut's_repeat": "Al4Rh4", "nominal_diameter_nm_at_r²SCAN's_lattice": 0.57, "series": ["The wires of RhAl (CsCl type) along [110]"], "about": "The ballistic conductance counts the channels that are open along the current, with the atoms at rest. It's the most that this perfect periodic structure could pass, with ideal contacts, and isn't a resistivity: a real line conducts far less once it's longer than a mean free path, and roughness can scatter its surface's states most.", "method": "Plane-wave PAW DFT in VASP, in r²SCAN, PBEsol, RPBE and PBEsol+SOC, at 450 eV, with the datasets Al and Rh_pv, about 11 Å of vacuum and no dipole correction. The structure is r²SCAN's, and in PBEsol and RPBE it's scaled evenly to that method's own bulk volume, without being relaxed again. PBEsol+SOC adds spin–orbit coupling to PBEsol's converged potential, without further self-consistency. The self-consistent run, which gives the work function, has a Gaussian smearing of 0.06 eV, and k-points that span 60 Å or more. In its fixed potential we took the bands and their slopes at 69 k-points in r²SCAN, on a mesh that is 7 times as fine near the Fermi level. Our own script then continued each level linearly across its cell of that mesh, found the chemical potential at 300 K, and averaged the number of open channels over the electrons' energies. The bulk's values are calculated likewise, along the same direction. The nominal diameter and cross-section are those of a cylinder that holds the conductor's atoms at the bulk's mean volume for an atom. The excess energy is at 0 K, over as much of the bulk crystal as its atoms make. 1 fΩ m² is 10⁻¹⁵ Ω m², and one quantum is 77.5 µS.", "structure_found_by": "Of the round cuts of about this diameter through the crystal, we took the one that breaks the fewest bonds for its girth and keeps near the formula, by a count of bonds and not by DFT. It keeps r²SCAN's bulk lattice along its axis, in the shortest repeat. PBEsol relaxed all its atoms, both as cut and from a shaken start with no symmetry. The shaken one ended no lower, to within 5 meV, so r²SCAN then relaxed the other. Longer repeats and other packings weren't searched, so it needn't be the lowest form, and a real wire might reconstruct or break up. r²SCAN's relaxation has 0.1 eV of smearing, and k-points that span 40 Å or more. With those it also tried a start with parallel moments and one with mixed signs. No moment of 0.1 μB stayed that lowers the cell by 3 meV, so the final runs start with no spin. r²SCAN was also searched again with its final run's settings, from parallel and mixed moments, and the lowest settled state is taken if it's over 3 meV lower, in that method alone and with no further relaxation.", "tests": "Our sums gave free electrons' exact conductance within 1% in one, two and three dimensions, but they can miscount at a node or a small gap, usually upwards, unless the mesh there is very fine. Several metals' bulk conductances are within about 1% of those that a second code, our DFT code, gave by another method, and CoSi's and CuAl2's within 3%. A finer mesh moved most tested bulks' by at most about 1%. In six wires, of Cu, Ru, Mo, NiAl, CoSi and NbAs, a cutoff of 600 eV, 5 Å more vacuum or denser k-points in the self-consistent run moved r²SCAN's conductance by at most 1.3%, its excess energy by 0.2% and its work function by 0.09 eV (2%). Two other settings matter more. ", "lab_check": "The conductance hasn't been checked against measurements. The work functions missed our check, on 24 clean faces of ten elements, in films of 1.5 nm or more, against Derry, Kern and Worth's recommended values (as arXiv:1902.07811 quotes them). On average r²SCAN's were 0.28 eV (5.9%) off, PBEsol's 0.20 eV (4.2%) and RPBE's 0.41 eV (8.7%), mostly too low, where our mark was 5%. Their changes between faces were 38 to 43% off, against a mark of 35%, though about 89% had the right sign.", "results": {"r²SCAN": {"ballistic_conductance_along": {"[110]": {"in_quanta_of_2e2_over_h": 3.73, "per_area_of_the_cross_section_per_fOhm_m2": 1.15, "the_bulk's_per_fOhm_m2": 0.412, "over_the_bulk's": 2.8, "quanta_with_the_chemical_potential_shifted_by_eV": {"-0.2": 4.79, "-0.1": 4.05, "+0.1": 3.98, "+0.2": 4.01}, "conductivity_over_the_bulk's_if_all_states_had_one_lifetime": 2.54}}, "density_of_states_at_the_chemical_potential_per_eV_and_atom_of_the_conductor": 0.421, "the_bulk's_density_of_states": 0.217, "work_function_eV": 4.31, "excess_energy_eV_per_atom": 1.587, "excess_energy_per_nominal_surface_J_m2": 2.72}, "PBEsol": {"lengths_scaled_by": 0.9982, "ballistic_conductance_along": {"[110]": {"in_quanta_of_2e2_over_h": 3.53, "per_area_of_the_cross_section_per_fOhm_m2": 1.1, "the_bulk's_per_fOhm_m2": 0.423, "over_the_bulk's": 2.59, "quanta_with_the_chemical_potential_shifted_by_eV": {"-0.2": 4.81, "-0.1": 4.25, "+0.1": 3.97, "+0.2": 4.02}, "conductivity_over_the_bulk's_if_all_states_had_one_lifetime": 2.25}}, "density_of_states_at_the_chemical_potential_per_eV_and_atom_of_the_conductor": 0.459, "the_bulk's_density_of_states": 0.233, "work_function_eV": 4.35, "excess_energy_eV_per_atom": 1.639, "excess_energy_per_nominal_surface_J_m2": 2.82}, "RPBE": {"lengths_scaled_by": 1.0138, "ballistic_conductance_along": {"[110]": {"in_quanta_of_2e2_over_h": 3.39, "per_area_of_the_cross_section_per_fOhm_m2": 1.02, "the_bulk's_per_fOhm_m2": 0.42, "over_the_bulk's": 2.43, "quanta_with_the_chemical_potential_shifted_by_eV": {"-0.2": 4.76, "-0.1": 4.25, "+0.1": 3.96, "+0.2": 4.01}, "conductivity_over_the_bulk's_if_all_states_had_one_lifetime": 2.01}}, "density_of_states_at_the_chemical_potential_per_eV_and_atom_of_the_conductor": 0.472, "the_bulk's_density_of_states": 0.254, "work_function_eV": 4.2, "excess_energy_eV_per_atom": 1.339, "excess_energy_per_nominal_surface_J_m2": 2.23}, "PBEsol+SOC": {"lengths_scaled_by": 0.9982, "ballistic_conductance_along": {"[110]": {"in_quanta_of_2e2_over_h": 2.95, "per_area_of_the_cross_section_per_fOhm_m2": 0.916, "the_bulk's_per_fOhm_m2": 0.422, "over_the_bulk's": 2.17, "quanta_with_the_chemical_potential_shifted_by_eV": {"-0.2": 3.5, "-0.1": 4.17, "+0.1": 3.85, "+0.2": 4.02}, "conductivity_over_the_bulk's_if_all_states_had_one_lifetime": 1.72}}, "density_of_states_at_the_chemical_potential_per_eV_and_atom_of_the_conductor": 0.449, "the_bulk's_density_of_states": 0.234}}, "agreement_on_the_conductance_per_area": {"[110]": {"range_across_methods_as_percent_of_their_mean": 23, "it_is": "above the bulk's in every method"}}, "inside_the_wire": {"about": "In r²SCAN. The shares of the conductance along [110] weigh each state by its projections on the atoms' spheres, which favour d orbitals.", "a_bond_joins_atoms_of_the_ideal_cut_within_A": 3.09, "percent_of_the_bulk's_bonds_lost": 46, "mean_change_in_a_bond's_length_percent": -3.1, "widest_distance_across_between_nuclei_A": 4.5, "percent_of_atoms_that_lost_a_bond": 100, "percent_of_the_conductance_on_those": 100}, "structure_in_r²SCAN": {"repeat_A": [[4.2107, 0.0, 0.0]], "currents'_directions": {"[110]": [1.0, 0.0, 0.0]}, "atoms_A": [["Rh", 0.0, 2.898, 6.098], ["Al", 2.105, 2.926, 7.68], ["Rh", 2.105, 5.052, 6.098], ["Al", 0.0, 5.024, 7.68], ["Rh", 0.0, 2.936, 8.865], ["Al", 2.105, 2.976, 4.898], ["Rh", 2.105, 5.014, 8.865], ["Al", 0.0, 4.974, 4.898]]}, "run_times": ["r²SCAN relaxation of a bulk crystal, in VASP, 2 runs (2 atoms): 19 to 41 s each on 16 vCPUs (AMD EPYC, Intel Xeon).", "r²SCAN bands of a bulk crystal, in VASP (2 atoms): 330 s on 16 vCPUs (AMD EPYC).", "PBEsol relaxation of a bulk crystal, in VASP, 2 runs (2 atoms): 8 to 13 s each on 16 vCPUs (AMD EPYC).", "PBEsol bands of a bulk crystal, in VASP (2 atoms): 99 s on 16 vCPUs (AMD EPYC).", "RPBE relaxation of a bulk crystal, in VASP, 2 runs (2 atoms): 7 to 17 s each on 16 vCPUs (Intel Xeon).", "RPBE bands of a bulk crystal, in VASP (2 atoms): 109 s on 16 vCPUs (AMD EPYC).", "PBEsol bands with spin–orbit coupling of a bulk crystal, in VASP (2 atoms): 433 s on 16 vCPUs (AMD EPYC).", "PBEsol relaxation of a wire, in VASP, 2 runs (8 atoms): 61 to 63 s each on 16 vCPUs (AMD EPYC, Intel Xeon).", "r²SCAN relaxation of a wire, in VASP (8 atoms): 143 s on 16 vCPUs (Intel Xeon).", "r²SCAN single point of a wire, in VASP, 4 runs (8 atoms): 171 to 383 s each on 16 vCPUs (AMD EPYC, Intel Xeon).", "r²SCAN bands of a wire, in VASP (8 atoms): 391 s on 16 vCPUs (AMD EPYC).", "r²SCAN single point of a bulk crystal, in VASP (2 atoms): 164 s on 16 vCPUs (Intel Xeon).", "PBEsol bands of a wire, in VASP (8 atoms): 243 s on 16 vCPUs (AMD EPYC).", "PBEsol single point of a bulk crystal, in VASP (2 atoms): 84 s on 16 vCPUs (Intel Xeon).", "RPBE bands of a wire, in VASP (8 atoms): 360 s on 16 vCPUs (AMD EPYC).", "RPBE single point of a bulk crystal, in VASP (2 atoms): 78 s on 16 vCPUs (AMD EPYC).", "PBEsol bands with spin–orbit coupling of a wire, in VASP (8 atoms): 1,206 s on 16 vCPUs (AMD EPYC)."]}